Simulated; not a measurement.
{"formula": "Rh2IrSe6", "space_group": "C2/m", "property": "relaxed structure and formation energy", "method": {"name": "r²SCAN", "program": "dft", "known_error": "On compounds other than oxides and halides in our tests, it missed measured formation enthalpies by 0.06 eV per atom and volumes by 1.6% on average. Its competing phases and elements may have used any of our builds. Put on one zero, their energies agreed within 0.13 meV per atom in nine of ten, but about one magnetic run in fifty ended in another state."}, "notes": ["A learned potential took the relaxation's first steps, and DFT finished it. No distortion of lower symmetry was looked for, except any that an order of spins or orbitals brings, so the crystal may be unstable against one.", "The values with spin–orbit coupling rest on a further run, with no atom moved. All the others leave it out.", "The hull is built from a list of measured and predicted phases of these elements, in the same method. Most of those were relaxed by a learned potential and then loosely by DFT, which in a few left the potential's cell as it was.", "In our tests the cohesive energies of 22 transition metals missed by 0.4 eV per atom on average, and a compound carries its elements' errors in proportion.", "The states at the Fermi level are averaged over about 0.1 eV.", "A label such as Se1 counts that element's sites, in the structure's order.", "The formation energy is relative to fcc Rh, fcc Ir and trigonal Se.", "Our list of phases has no other structure of this formula, so none was compared."], "structure": {"cell": {"a": 18.651, "b": 3.736, "c": 4.992, "beta": 90.01}, "sites": [["Rh", "4i", 0.3405, 0, 0.4885], ["Ir", "2a", 0, 0, 0], ["Se", "4i", 0.1225, 0, 0.801], ["Se", "4i", 0.2184, 0, 0.2616], ["Se", "4i", 0.4577, 0, 0.7103]], "relaxed_in": "r²SCAN", "before_relaxation": {"source": "a calculated one from the Open Quantum Materials Database", "space_group": "C2/m", "cell": {"a": 18.753, "b": 3.772, "c": 4.992, "beta": 90.01}, "sites": [["Rh", "4i", 0.3406, 0, 0.4882], ["Ir", "2a", 0, 0, 0], ["Se", "4i", 0.1229, 0, 0.8017], ["Se", "4i", 0.218, 0, 0.2606], ["Se", "4i", 0.4575, 0, 0.7111]]}}, "values": {"formation_energy_eV_per_atom": -0.471, "energy_above_hull_meV_per_atom": 13, "cohesive_energy_eV_per_atom": 4.16, "band_gap_eV": 0.0, "states_at_fermi_level_per_eV_per_atom": 0.2, "unenhanced_sommerfeld_coefficient_mJ_per_K2_per_mol_of_atoms": 0.47, "density_g_per_cm3": 8.33, "volume_Å3_per_atom": 19.32, "magnetic_order": "none", "formation_energy_with_spin_orbit_eV_per_atom": -0.468, "band_gap_with_spin_orbit_eV": 0.0, "states_at_fermi_level_with_spin_orbit_per_eV_per_atom": 0.21, "dimensions_of_bonding": 3, "is_polar": false, "nearest_neighbours_Å": {"Rh–Se": 2.45, "Ir–Se": 2.49}, "neighbours": {"Rh": "6 Se at 2.45 to 2.54 Å [RhSe₆ octahedron, angles 80 to 100°]", "Ir": "6 Se at 2.49 Å [IrSe₆ octahedron, angles 83 to 97°]", "Se1": "2 Rh at 2.46 Å, 1 Ir at 2.49 Å and 1 Se at 2.91 Å", "Se2": "3 Rh (2 at 2.50 and 1 at 2.54 Å) and 1 Se at 2.91 Å", "Se3": "1 Rh at 2.45 Å, 2 Ir at 2.49 Å and 1 Se at 2.63 Å"}, "shortest_distances_of_other_pairs_Å": {"Rh–Rh": 3.74, "Ir–Ir": 3.74}, "lowest_mixture_of_other_formulas": [{"formula": "RhSe2", "space_group": "Pnma", "share_of_atoms": 0.667, "formation_energy_eV_per_atom": -0.517, "structure_is_from": "the Materials Project"}, {"formula": "IrSe2", "space_group": "Pnma", "share_of_atoms": 0.333, "formation_energy_eV_per_atom": -0.416, "structure_is_from": "the Materials Project"}], "energy_above_that_mixture_meV_per_atom": 13}, "notes_on_the_results": {"notes": ["Through its 6 Se, Rh shares edges with 4 Rh, and corners with 4 Ir. Through its 6 Se, Ir shares edges with 2 Ir, and corners with 8 Rh.", "No lower state came from starting with parallel spins."]}, "run_times": {"relaxation_and_ground_state": ["The learned potential PET-MAD, first guess at the structure, which DFT may not use (9 atoms): 12 s on 4 vCPUs (AMD EPYC).", "r²SCAN single point, 2 runs (9 atoms): 15 s (48 k-points, spin-polarised) and 16 s (200 k-points, light settings) on 4 vCPUs (AMD EPYC).", "r²SCAN single point, 3 runs (9 atoms): from 9 s (200 k-points, spin-polarised, light settings) to 13 s (540 k-points) on 16 vCPUs (AMD EPYC), summing to 32 s.", "r²SCAN relaxation (9 atoms, 200 k-points, 6 steps): 9 s on 16 vCPUs (AMD EPYC).", "r²SCAN single point with band energies (9 atoms, 288 k-points, bands at 342 k-points): 17 s on 16 vCPUs (AMD EPYC).", "r²SCAN single point with density of states (9 atoms, 120 k-points, 960-point k-mesh for the density of states): 15 s on 16 vCPUs (AMD EPYC).", "r²SCAN+SOC single point with density of states (9 atoms, 120 k-points, 960-point k-mesh for the density of states): 42 s on 16 vCPUs (AMD EPYC).", "Together these used 34 vCPU-minutes."]}}